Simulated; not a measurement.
{"formula": "Ca6Al7O16F", "space_group": "I-42d", "property": "Bader charges", "method": {"name": "r²SCAN, with Bader's analysis of the density", "program": "our DFT code", "known_error": "In our tests on over 100 crystals, our DFT code's and VASP's mean charges of an element differed by 0.01 e in the median, and by about 0.3 e at most, in perchlorates, where our DFT code's match a calculation with all the electrons."}, "notes": ["Sites are numbered by element in the order of the structure's list, and are given only where an element's atoms differ by 0.05 e or more.", "A Bader charge is not an oxidation state: in a salt it's usually smaller, and in an alloy it also counts how the atoms share the space.", "Our own script averages the atoms' charges, and gives any maximum of the density on a bond between two like atoms of a non-metal or metalloid to those atoms.", "The remaining notes are on the crystal's structure and ground state.", "The gap in r²SCAN is typically 20 to 30% too narrow, by our tests."], "structure": {"cell": {"a": 12.034, "c": 11.802}, "sites": [["Ca", "8c", 0, 0, 0.3058], ["Ca", "8d", 0.1108, 0.25, 0.125], ["Ca", "8d", 0.637, 0.25, 0.125], ["Al", "4a", 0, 0, 0], ["Al", "8d", 0.3738, 0.25, 0.125], ["Al", "16e", 0.0179, 0.728, 0.393], ["O", "16e", 0.0353, 0.1905, 0.7226], ["O", "16e", 0.0606, 0.6006, 0.3357], ["O", "16e", 0.0687, 0.1892, 0.312], ["O", "16e", 0.1501, 0.7159, 0.8196], ["F", "4b", 0, 0, 0.5]], "relaxed_in": "r²SCAN", "starting_structure": "a calculated one from the Materials Project"}, "values": {"mean_charges_e": {"Ca": 1.62, "Al": 2.56, "O": -1.67, "F": -0.86}, "charges_of_unlike_sites_e": {"O1": -1.69, "O2": -1.7, "O3": -1.63, "O4": -1.68}, "mean_basin_volumes_Å3": {"Ca": 12.8, "Al": 3.5, "O": 18.3, "F": 18.2}}, "ground_state": {"method": "r²SCAN", "program": "our DFT code", "energy_above_hull_meV_per_atom": 0, "magnetic_order": "none"}, "notes_on_the_results": {"notes": ["The basins leave out 4% of the cell, where the density is under 0.001 electrons per bohr³."]}, "run_times": {"this_property": ["Our DFT code, r²SCAN single point with Bader charges (60 atoms, 45 k-points): 31 s on 16 vCPUs (AMD EPYC)."]}}